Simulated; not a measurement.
{"formula": "SrCa8Pd6", "space_group": "R-3", "property": "electric field gradients and quadrupole couplings", "method": {"name": "r²SCAN", "program": "our DFT code", "known_error": "In our tests on 74 crystals, 83 quadrupole couplings of various elements lay typically 10% from the measured ones, and within 25% four times in five, though small ones can be far off."}, "notes": ["The gradients are for atoms at rest. Vzz is the tensor's principal value of largest size. A coupling is the size of eQVzz/h, for the isotope's tabulated quadrupole moment Q (Stone, IAEA, INDC(NDS)-0833, 2021). A site's number counts its element's sites in the structure's order.", "The gradient at Pd is what is left of large parts that cancel. In our repeats of gradients over 0.3 × 10²¹ V/m² that passed our other checks, our DFT code's and VASP's sizes differed by over a quarter at 3 of 36 sites of Pd and 12 of 55 of Pt."], "caution": "Some of these results are doubtful; see the notes after them.", "structure": {"cell": {"a": 8.705, "c": 18.191}, "sites": [["Sr", "3a", 0, 0, 0], ["Ca", "6c", 0, 0, 0.3354], ["Ca", "18f", 0.0039, 0.3416, 0.8885], ["Pd", "18f", 0.0002, 0.3396, 0.0534]], "relaxed_in": "r²SCAN", "starting_structure": "a calculated one from the Alexandria database"}, "values": {"sites": {"Sr": {"Vzz_1e21_V_per_m2": 5.37, "asymmetry": 0.0, "isotope": "87Sr", "quadrupole_coupling_size_MHz": 39.6, "highest_NQR_line_MHz": 6.6}, "Ca1": {"Vzz_1e21_V_per_m2": 3.08, "asymmetry": 0.0, "Vzz_axis": "along c", "isotope": "43Ca", "quadrupole_coupling_size_MHz": 3.04, "highest_NQR_line_MHz": 0.65}, "Ca2": {"Vzz_1e21_V_per_m2": -1.85, "asymmetry": 0.09, "Vzz_axis": "towards a neighbouring Pd", "isotope": "43Ca", "quadrupole_coupling_size_MHz": 1.82, "highest_NQR_line_MHz": 0.39}, "Pd": {"Vzz_1e21_V_per_m2": 2.16, "asymmetry": 0.31, "isotope": "105Pd", "quadrupole_coupling_size_MHz": 34.4, "highest_NQR_line_MHz": 10.1}}}, "ground_state": {"method": "r²SCAN", "program": "our DFT code", "energy_above_hull_meV_per_atom": 65, "magnetic_order": "none"}, "notes_on_the_results": {"notes": ["At Sr and Pd, a coarser mesh of k-points may change the gradient by up to a quarter, or by 0.04 × 10²¹ V/m² where it is small."]}, "run_times": {"this_property": ["Our DFT code, r²SCAN single point with electric field gradients, 2 runs (15 atoms): 14 s (324 k-points) and 16 s (8×8×8 k-mesh) on 16 vCPUs (AMD EPYC)."]}}